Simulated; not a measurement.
{"title": "F₂ breaking the C–Si back bond of (*Si)₃CF, on 4H-SiC(000-1), with one F on each top C atom", "sort": "cleavage of a back bond", "process": "chemical etching, by neutral molecules or atoms in a vacuum, with no ions, light or solvent", "equation": "(*Si)₃CF + F₂(g) → (*Si)₂CF₂ + *SiF", "notation": "A star marks an atom that is bound to the rest of the solid, a dot a dangling bond, and (g) one molecule or atom in the gas.", "surface": "4H-SiC(000-1), with one F on each top C atom. It was made from the H-ended face, with F in place of each H.", "molecules": ["F₂, fluorine"], "series": [{"series": "A molecule breaks one of a surface atom's bonds (the etchant: F₂; the proton's relay: none; the atom's end groups: F; the atom's bonds to the solid: 3; the kind of bond: one to the solid)", "what_changes": "the surface and its site, and where an atom has unlike bonds the one that breaks", "here": "4H-SiC(000-1), with one F on each top C atom; site 1; (*Si)₃CF; bond to *Si (a back bond)"}, {"series": "A molecule breaks one of a surface atom's bonds (the etchant: F₂; the proton's relay: none; the surface: 4H-SiC(000-1), with one F on each top C atom; the site: 1; the atom's end groups at first: F; the kind of bond: one to the solid; the earlier steps' gas: F₂)", "what_changes": "the number of earlier steps on that atom", "here": "0, (*Si)₃CF, bond to *Si (a back bond)"}], "method": {"slab": "The slab was cut from the bulk crystal, with 4 bilayers and an H-capped back. The lowest bilayer and its H are held. For this record DFT relaxed all but the 36 held atoms of the slab's 120 (Si₄₈C₄₈H₁₂F₁₂), in a periodic cell of 10.65 by 10.65 Å at 120° (0.98 nm²) that is 25 Å high.", "dft": "Plane-wave PAW DFT, with a cutoff of 570 eV (around which the plane waves fade out), the Γ point alone, Gaussian smearing of 0.01 eV and a dipole correction. Each gas is one molecule in a box, at the same cutoff. Structures were converged on r²SCAN+rVV10's own forces, to 0.03 eV/Å unless a doubt says otherwise, by our optimiser, in which a learned potential only chooses the next point. Each energy is then a single point with a search for lower electronic states, magnetic ones included. The values in HSE06-D3(BJ), rev-vdW-DF2 and RPBE are such single points on r²SCAN+rVV10's structures, and not those methods' own minima or saddles. RPBE has no dispersion term, so can put a state that dispersion binds, as it does a large adsorbed molecule, far too high.", "search": "Paths were searched with the potential PET-MAD (PET-MAD-S 1.6, learned from r²SCAN without spin), with D3(BJ) added. From 3 choices of reacting atoms it relaxed 80 poses with the bonds half made, tried to climb from 16 of them to saddles, and drove the bonds from 26 other starts, and found 0 paths. A path, or another reaction altogether, may exist. Beside those counts, a second search from 40 new starts, with another learned potential, offered DFT no further path. Paths that begin after some other reaction were refused. That was so for 26 of the first search's tries, so another reaction may come first. Products with no other broken bond were also sought from every side of the bond. A further try sought open lines along which to lead the etchant to the bond, but none looked promising in PET-MAD, so DFT followed none.", "warnings": "The optimiser's points go through the program's interface for dynamics, which can warn of a trajectory's energy whenever the search jumps to an unrelated structure. A real change of electronic state at a given structure shows against its single point, and is then listed as a doubt."}, "known_errors": ["Where 17 saddles from the same search were set against experiments, mostly for small molecules on silicon and metals, r²SCAN+rVV10's energy from the gas was off by 0.38 eV on average (70% of their mean size), and too low in 16. Against seven measured activation energies of eliminations from silanes, halodisilanes and germanes in the gas, r²SCAN+rVV10 with zero-point terms was off by 0.18 eV on average (8%), and missed our mark on the changes between like reactions (0.28 eV off, or about 100% of their mean size). On those molecules ωB97M-V (7%) and CCSD(T) (5%) met our marks. The highest step of one atom's removal didn't predict the measured activation energies of eight whole etches of Si and SiO₂, and missed our mark. Three of those, all by halogens or their atoms, had a stage for which no path to a stable product was found, and the other five were off by 0.8 eV on average (about 80%).", "In a random 44 steps with a whole barrier, a harder search from another seed moved that by a mean 0.04 eV (3%), and lowered no highest saddle by over 0.05 eV, but in two it found only a barrier 0.3 or 0.5 eV (5 or 48%) higher. Of eight with a partial or stray path, it lowered one by 1.05 eV (75% of those barriers' mean). Of 11 with no barrier, it gave a saddle in one. ", "Energies are electronic ones, extrapolated to no smearing, with no zero-point, thermal or entropy terms and no spin–orbit coupling. They hold for this slab and coverage, and the slab's size wasn't varied for this case."], "doubts": ["In this step both of the molecule's halves form new bonds. A step in which one atom is taken and the rest escapes as a radical wasn't searched, and may be easier.", "Some of these results are doubtful; see the notes after them."], "reacting_bonds": {"mechanism_searched": "The reacting C atom gains F, and the Si atom from which it parts gains F.", "where_the_product's_search_began": "directly", "bonds_to_form": ["C85–F121", "Si83–F122"], "bonds_to_break": ["F121–F122", "C85–Si83"]}, "outcome": "No path for this step was found, so the barrier is unknown. The search ended thus: “The search with the potential found no path.” The product is the lowest that a separate search with the potential found, relaxed by DFT.", "values": [{"quantity": "barrier", "definition": "No path was found.", "eV": null}, {"quantity": "reaction energy, with further reactions", "definition": "The energy of the surface after the step less that of the reactants apart. It's negative where the step releases energy. It isn't that of the equation as written, since other bonds have changed too (in the surface after the step, C71–Si83 and C85–F121 parted).", "eV": null, "withheld_because": ["The surface after the step isn't the equation's product, since C85–F121 parted again as it relaxed."]}], "states": {"about": "All of these are r²SCAN+rVV10's, unless a key names another method. An atom's number is its place in the cell, and a bonded neighbour is any atom within about 1.3 times the sum of the covalent radii, which at a saddle can be a mere contact. A slab's gap and edges are those of the whole thin slab at its k-points, surface states and underside included, so they aren't the material's own. Where a molecule has no bound empty level, its LUMO is a state of its box. The dipole is the whole cell's, and is positive where its positive end is on top.", "in_order": [{"state": "the surface before the step", "is": "a minimum", "lengths_Å": {"C85–Si83": 1.88}, "bonded_neighbours_Å": {"Si83": "C86 1.88, C95 1.88, C85 1.88, C71 1.89", "C85": "F109 1.42, Si73 1.88, Si82 1.88, Si83 1.88"}, "bader_charges_e": {"Si83": 2.88, "C85": -1.56}, "gap_eV": {"r²SCAN+rVV10": 2.13, "HSE06-D3(BJ)": 2.84}, "band_edges_from_the_vacuum_eV": {"r²SCAN+rVV10": {"highest_filled": -7.73, "lowest_empty": -5.61}, "HSE06-D3(BJ)": {"highest_filled": -8.42, "lowest_empty": -5.58}}, "dipole_e_Å": -1.22}, {"state": "the arriving gas", "is": "a molecule of F₂", "lengths_Å": {"F121–F122": 1.4}, "bonded_neighbours_Å": {"F121": "F122 1.40", "F122": "F121 1.40"}, "bader_charges_e": {"F121": 0.0, "F122": 0.0}, "homo_lumo_gap_eV": {"r²SCAN+rVV10": 4.73, "HSE06-D3(BJ)": 7.19}}, {"state": "the surface after the step", "is": "a minimum", "lengths_Å": {"C85–F121": 2.74, "Si83–F122": 1.57, "F121–F122": 2.4, "C85–Si83": 3.17}, "bonded_neighbours_Å": {"Si83": "F121 1.56, F122 1.57, C95 1.88, C86 1.88", "C85": "F109 1.31, Si82 1.85, Si73 1.85", "F121": "Si83 1.56", "F122": "Si83 1.57"}, "bader_charges_e": {"Si83": 3.14, "C85": -0.67, "F121": -0.85, "F122": -0.83, "sum over the atoms from the gas": -1.69}, "gap_eV": {"r²SCAN+rVV10": 0.83, "HSE06-D3(BJ)": 1.23}, "band_edges_from_the_vacuum_eV": {"r²SCAN+rVV10": {"highest_filled": -7.63, "lowest_empty": -6.8}, "HSE06-D3(BJ)": {"highest_filled": -8.14, "lowest_empty": -6.91}}, "dipole_e_Å": -0.98, "other_bonds_since_the_reactants": "Si83–F121 formed, and C71–Si83 parted"}]}, "structures": {"about": "Positions in Å of the reacting groups and the atoms that hold them, with the vacuum along +z. The minima and saddles are r²SCAN+rVV10's. The slab is periodic in its plane, so two bonded atoms may be printed a cell apart.", "the surface before the step": "C71 -3.55 6.15 13.15; Si73 -0.89 4.61 15.04; Si82 -3.55 3.07 15.04; Si83 -3.55 6.15 15.05; C85 -2.66 4.61 15.66; C86 -2.66 7.69 15.66; C95 -5.33 6.15 15.66; F109 -2.66 4.61 17.08", "the surface after the step": "C71 -3.55 6.15 13.14; Si73 -0.82 4.62 14.98; Si82 -3.59 3.02 14.98; Si83 -3.89 6.73 16.85; C85 -2.39 4.14 15.82; C86 -2.61 7.79 15.96; C95 -5.44 6.15 15.96; F109 -2.24 3.88 17.10; F121 -3.30 5.71 17.88; F122 -4.49 7.78 17.86"}, "notes_on_the_results": {"doubts": ["It ends on a hexagonally stacked bilayer, which is one of this polytype's two sorts of terrace.", "By the surface after the step, C71–Si83 and C85–F121 parted too. The equation doesn't show that, and the energies include it.", "The surface after the step has F122 on the far side of Si83 from the bond that parted. "]}, "run_times": ["r²SCAN+rVV10 relaxation, with the learned potential PET-MAD choosing the steps, 7 runs (120 to 122 atoms): 33 to 198 s each on 16 vCPUs (AMD EPYC, Intel Xeon, Intel Xeon 6975P-C).", "r²SCAN+rVV10 single point, with a search for lower electronic states, 13 runs (120 to 122 atoms): 50 to 294 s each on 16 vCPUs (AMD EPYC, AMD EPYC 9R45, Intel Xeon).", "search for the step's paths with the learned potential PET-MAD and D3(BJ), 2 runs (122 atoms): 2,953 to 3,938 s each on 16 vCPUs (AMD EPYC).", "starts for a second search with the learned potential PET-MAD and D3(BJ), 2 runs (122 atoms): 378 to 597 s each on 8 vCPUs (AMD EPYC).", "searches for saddles and their ends with a learned potential, and not DFT, 2 runs (122 atoms): 84 to 205 s each on one shared H100.", "search for the lowest product with the learned potential PET-MAD and D3(BJ) (122 atoms): 593 s on 16 vCPUs (AMD EPYC).", "r²SCAN+rVV10 relaxation of a molecule in the DFT code, with the learned potential PET-MAD choosing the steps (2 atoms): 16 s on 8 vCPUs (AMD EPYC).", "r²SCAN+rVV10 single point of a molecule in the DFT code, with a search for lower electronic states (2 atoms): 18 s on 8 vCPUs (AMD EPYC).", "rev-vdW-DF2 single point of a molecule in the DFT code, with a search for lower electronic states (2 atoms): 8 s on 8 vCPUs (AMD EPYC).", "RPBE single point of a molecule in the DFT code, with a search for lower electronic states (2 atoms): 5 s on 8 vCPUs (AMD EPYC).", "HSE06-D3(BJ) single point of a molecule in the DFT code, with a search for lower electronic states (2 atoms): 14 s on 8 vCPUs (AMD EPYC).", "rev-vdW-DF2 single point, with a search for lower electronic states, 3 runs (120 to 122 atoms): 54 to 82 s each on 16 vCPUs (Intel Xeon).", "RPBE single point, with a search for lower electronic states, 3 runs (120 to 122 atoms): 28 to 46 s each on 16 vCPUs (AMD EPYC, Intel Xeon).", "HSE06-D3(BJ) single point, with a search for lower electronic states, 3 runs (120 to 122 atoms): 283 to 370 s each on 16 vCPUs (AMD EPYC 9755, Intel Xeon).", "r²SCAN+rVV10 force constants by finite differences in the DFT code, 6 runs (120 to 122 atoms): 290 to 3,134 s each on 16 vCPUs (AMD EPYC, Intel Xeon).", "r²SCAN+rVV10 force constants by finite differences in the DFT code (2 atoms): 20 s on 8 vCPUs (AMD EPYC).", "r²SCAN+rVV10 search for saddles and their ends in the DFT code, with the learned potential PET-MAD choosing the steps, 2 runs (122 atoms): 999 to 1,081 s each on 16 vCPUs (AMD EPYC, Intel Xeon).", "rev-vdW-DF2 single points on 3 structures in the DFT code, with a search for lower electronic states (122 atoms): 230 s on 16 vCPUs (Intel Xeon).", "RPBE single points on 3 structures in the DFT code, with a search for lower electronic states (122 atoms): 393 s on 16 vCPUs (Intel Xeon).", "HSE06-D3(BJ) single points on 3 structures in the DFT code, with a search for lower electronic states (122 atoms): 1,099 s on 16 vCPUs (Intel Xeon).", "single points of a molecule or a capped cluster in HSE06-D3(BJ), ωB97M-V, r²SCAN+rVV10, in a triple-zeta basis, in the DFT code, 3 runs (2 to 36 atoms): 4 to 67 s each on 8 vCPUs (AMD EPYC, Intel Xeon).", "search for open lines to the bond with the learned potential PET-MAD and D3(BJ) (122 atoms): 844 s on 16 vCPUs (AMD EPYC).", "search for an intact product with the learned potential PET-MAD and D3(BJ) (122 atoms): 709 s on 16 vCPUs (AMD EPYC)."]}